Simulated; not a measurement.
{"material": "Im-3m Cr(100) on P4/mmm MnPt(001)", "family": "joints between two conductors", "design": {"substrate": "MnPt", "film": "Cr", "fit": 1}, "method": "One abrupt interface between two stoichiometric slabs in vacuum, at 0 K, with the film strained to the substrate. Indices are on the axes of each space group's standard setting. Each crystal was relaxed beforehand in r²SCAN+rVV10 in VASP. The learned potential PET-MAD ranked its faces and endings, and with D3 chose the arrangement, and but for magnetic metals and some other magnets set the film's thinning and inner displacements and each slab's far face, which DFT holds as they are. r²SCAN+rVV10 in our DFT code (PAW, 480 eV, dipole correction) relaxed up to 6 Å on each side of the interface, and the same atoms of each slab alone, for up to three pairs of endings. The values are those of the pair with the highest work of separation less the cost of its two cuts, which is the potential's less what the bare slabs gain in DFT.", "check_against_measurements": {"summary": "The works were compared with published values for 30 pairs. The 6 pairs of solid elements, whose values rest on estimated surface energies, were 0.27 J/m² off (root mean square), but the 24 of a metal on a carbide, nitride or boride, mostly measured as liquid drops and then raised by 28% (the median by which the solid metals' calculated surface energies exceed their liquids' measured surface tensions), were 1.3 J/m² too high on average, and their differences hardly beat predicting none (1.15 against 1.26 J/m²). The work functions of 41 faces, nearly all of elements, were 0.31 eV off, and 0.11 eV too low on average. Works between other compounds, and the distance, are unchecked. About a fifth of the library was added after this comparison: most of its magnets, ordered alloys and semimetals, every crystal of over 24 atoms, and those with Pr, Nd or a noble gas.", "properties": {"work of separation": {"bar": "missed, with an error in a change of 1.18 J/m², against a bar of 0.45 and 1.44 for predicting no change", "least_change_taken_as_resolved": "1.45 J/m²"}, "contact potential": {"bar": "missed, with an error in a change of 0.41 eV, against a bar of 0.30 and 0.82 for predicting no change", "least_change_taken_as_resolved": "0.45 eV"}}}, "warnings": ["r²SCAN often makes a magnetic metal's moments too large, as it may MnPt's.", "r²SCAN makes chromium's moments several times too large, and its real order is a spin-density wave, so these values needn't be real chromium's.", "Only one relative direction of the two magnets' spins was tried.", "Chromium's calculated lattice constant is 2.3% over the measured one, so the strains aren't real chromium's.", "Nothing tests how far the two crystals would react in time, or whether this interface could be grown. Other faces, endings or oxygen contents can give very different values."], "substrate": {"formula": "MnPt", "space_group": "P4/mmm", "lattice_lengths_A": [2.826, 2.826, 3.649], "face": "(001)", "cells_in_the_ending": 1, "outer_planes_before_relaxing": "Pt₂, Mn₂ at 1.8 Å", "on_the_relaxed_bare_face": "each element's outermost atom lies at a depth of 0.0 Å for Pt and 1.7 Å for Mn", "bare_work_function_eV": 5.15}, "film": {"formula": "Cr", "space_group": "Im-3m", "lattice_lengths_A": [2.951, 2.951, 2.951], "face": "(100)", "cells_in_the_ending": 1, "outer_planes_before_relaxing": "Cr, Cr at 1.5 Å, Cr at 3.0 Å", "space_group_note": "The group is that without the spins. The cell was relaxed in a magnetic order of lower symmetry.", "note": "The lattice lengths are the unstrained crystal's, and the bare levels the strained film's.", "bare_work_function_eV": 3.81}, "fit": "2 cells of Cr(100) on 1 of MnPt(001), with [01-1] along [110], in 16.0 Å² and 32 atoms; the film is strained by −4.2% and −4.2% in the plane and +4.7% along its normal", "values": {"work_of_separation_J_per_m2": 4.8, "shortest_distance_across_A": 2.7, "contact_potential_eV": -1.35}, "standard_errors": {}, "definitions": {"work_of_separation_J_per_m2": "The energy to part the interface into two relaxed slabs, with the film still strained.", "shortest_distance_across_A": "The shortest distance between an atom of the substrate and one of the film.", "contact_potential_eV": "The film's work function less the substrate's, on the bare faces that join."}, "search": ["the learned potential PET-MAD, with D3's dispersion, relaxed 32 placings of 2 pairs of endings, and has a work of separation of 6.07 J/m² for this one", "MnPt ends, before relaxing and in one cell of its face, in Pt₂, Mn₂ at 1.8 Å", "Cr ends, before relaxing and in one cell of its face, in Cr, Cr at 1.5 Å, Cr at 3.0 Å", "the potential has no spin, and was given V in place of Mn and V in place of Cr", "in the search, magnetic MnPt kept its bulk's structure throughout", "in the search, magnetic Cr kept its bulk's structure throughout"], "other_endings": ["in the same DFT with MnPt ending in Mn₂, Pt₂ at 1.8 Å, which ranks 1.22 J/m² behind: contact potential −0.68 eV and work of separation 3.74 J/m², with a bare work function of 4.49 eV for MnPt and Cr–Mn nearest across (its joined cell's furthest atom, of Cr, moved 0.27 Å)"], "bonding": "shortest distance across 2.70 Å (Cr–Pt, the film's atom first); contacts within 1.17 times their covalent radii and 0.7 Å of both atoms' shortest: Cr–Pt 50.1 per nm² at 2.70–2.75 Å", "magnetism": ["bulk MnPt is antiferromagnetic, with 4.0 µB on Mn, which came lowest from 6 collinear starts in VASP's r²SCAN before it was relaxed, by 72 meV for each magnetic atom; longer and non-collinear orders weren't tried, and the real crystal's may differ", "in our DFT code's spheres, which differ from VASP's, its magnetic atoms nearest the interface have 4.0 µB on Mn, against 3.9 µB on Mn at the bare face; inside the slab they have 4.0 µB on Mn", "MnPt's cells are counted as magnetic ones, and its slab's moments needn't cancel", "bulk Cr is antiferromagnetic, with 2.7 µB on Cr, which came lowest from 3 collinear starts in VASP's r²SCAN before it was relaxed, by 293 meV for each magnetic atom; longer and non-collinear orders weren't tried, and the real crystal's may differ", "in our DFT code's spheres, which differ from VASP's, its magnetic atoms nearest the interface have 2.6 to 2.8 µB on Cr, against 3.2 µB on Cr at the bare face; inside the slab they have 2.3 µB on Cr", "Cr's cells are counted as magnetic ones, and its slab's moments needn't cancel", "with spins started as in the bulk, the joined cell has −1.0 µB, and its parts 0.0"], "moments_of_the_structures_atoms_bohr_magnetons": [4.27, -4.26, 0.0, 0.0, 4.03, -4.02, 0.0, 0.0, 4.02, -4.02, 0.0, 0.0, 4.0, -4.0, 0.07, 0.07, -3.2, 2.54, -2.35, 2.26, -2.19, 2.17, -2.27, 2.59, -3.2, 2.54, -2.35, 2.27, -2.19, 2.2, -2.27, 2.77], "structure": {"cell_A": [[3.996, 0.0, 0.0], [0.0, 3.996, 0.0], [0.0, 0.0, 38.4]], "symbols": "Mn Mn Pt Pt Mn Mn Pt Pt Mn Mn Pt Pt Mn Mn Pt Pt Cr Cr Cr Cr Cr Cr Cr Cr Cr Cr Cr Cr Cr Cr Cr Cr", "substrate_atoms": 16, "positions_from_the_learned_potential_A": [[0.0, 0.0, 6.53], [2.0, 2.0, 6.53], [2.0, 0.0, 8.35], [0.0, 2.0, 8.35], [0.0, 0.0, 10.18], [2.0, 2.0, 10.18], [2.0, 0.0, 12.0], [0.0, 2.0, 12.0], [0.0, 0.0, 13.82], [2.0, 2.0, 13.82], [2.0, 0.0, 15.65], [0.0, 2.0, 15.65], [0.0, 0.0, 17.47], [2.0, 2.0, 17.47], [2.0, 0.0, 19.3], [0.0, 2.0, 19.3], [2.0, 0.01, 31.87], [2.0, 2.0, 30.33], [2.0, 0.01, 28.78], [2.0, 2.0, 27.24], [2.0, 0.01, 25.7], [2.0, 2.0, 24.15], [2.0, 0.01, 22.61], [2.0, 2.0, 21.06], [0.0, 2.0, 31.87], [0.0, 0.01, 30.33], [0.0, 2.0, 28.78], [0.0, 0.01, 27.24], [0.0, 2.0, 25.7], [0.0, 0.01, 24.15], [0.0, 2.0, 22.61], [0.0, 0.01, 21.06]], "relaxed_positions_A": [[0.0, 0.0, 6.53], [2.0, 2.0, 6.53], [2.0, 0.0, 8.35], [0.0, 2.0, 8.35], [0.0, 0.0, 10.18], [2.0, 2.0, 10.18], [2.0, 0.0, 12.0], [0.0, 2.0, 12.0], [0.0, 0.0, 13.82], [2.0, 2.0, 13.82], [2.0, 0.0, 15.64], [0.0, 2.0, 15.64], [0.0, 0.0, 17.5], [2.0, 2.0, 17.49], [2.0, 0.0, 19.31], [0.0, 2.0, 19.31], [2.0, 0.0, 31.77], [2.0, 2.0, 30.23], [2.0, 0.0, 28.68], [2.0, 2.0, 27.14], [2.0, 0.0, 25.65], [2.0, 2.0, 24.16], [2.0, 0.0, 22.66], [2.0, 2.0, 21.19], [0.0, 2.0, 31.77], [0.0, 0.0, 30.23], [0.0, 2.0, 28.68], [0.0, 0.0, 27.14], [0.0, 2.0, 25.65], [0.0, 0.0, 24.15], [0.0, 2.0, 22.66], [0.0, 0.0, 21.13]], "largest_force_eV_per_A": 0.026}, "run_times": ["structure search with the learned potential PET-MAD and D3 (32 atoms): 63 s on 16 vCPUs (Intel Xeon).", "r²SCAN+rVV10 relaxation of a slab in our DFT code, 5 runs (16 to 32 atoms): 37 to 145 s each on 16 vCPUs (AMD EPYC, Intel Xeon).", "r²SCAN+rVV10 single point of a slab in our DFT code, 5 runs (16 to 32 atoms): 25 to 221 s each on 16 vCPUs (AMD EPYC, Intel Xeon)."]}